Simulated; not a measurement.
{"formula": "ScW5Mo6", "space_group": "Immm", "property": "Bader charges", "method": {"name": "r²SCAN, with Bader's analysis of the density", "program": "our DFT code", "known_error": "In our tests on over 100 crystals, our DFT code's and VASP's mean charges of an element differed by 0.01 e in the median, and by about 0.3 e at most, in perchlorates, where our DFT code's match a calculation with all the electrons."}, "notes": ["Sites are numbered by element in the order of the structure's list, and are given only where an element's atoms differ by 0.05 e or more.", "A Bader charge is not an oxidation state: in a salt it's usually smaller, and in an alloy it also counts how the atoms share the space.", "Our own script averages the atoms' charges, and gives any maximum of the density on a bond between two like atoms of a non-metal or metalloid to those atoms.", "Electrons between the atoms, as in an electride, count as an atom's unless the density has a maximum there.", "The values leave out spin–orbit coupling."], "values": {"mean_charges_e": {"Sc": 1.35, "W": -0.16, "Mo": -0.09}, "charges_of_unlike_sites_e": {"W1": -0.2, "W2": -0.06, "W3": -0.25, "Mo1": -0.16, "Mo2": -0.05}, "mean_basin_volumes_Å3": {"Sc": 9.6, "W": 17.2, "Mo": 16.0}}, "structure": {"cell": {"a": 4.491, "b": 6.347, "c": 13.446}, "sites": [["Sc", "2a", 0, 0, 0], ["W", "2d", 0.5, 0, 0.5], ["W", "4i", 0, 0, 0.3338], ["W", "4j", 0.5, 0, 0.167], ["Mo", "4h", 0, 0.2446, 0.5], ["Mo", "8l", 0, 0.253, 0.1695]], "relaxed_in": "r²SCAN", "starting_structure": "a calculated one from the Alexandria database"}, "ground_state": {"method": "r²SCAN", "program": "our DFT code", "energy_above_hull_meV_per_atom": 17, "magnetic_order": "none"}, "run_times": {"this_property": ["Our DFT code, r²SCAN single point with Bader charges (12 atoms, 480 k-points): 28 s on 16 vCPUs (AMD EPYC)."]}}